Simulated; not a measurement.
{"material": "amorphous SiO₂/largely crystalline HfO₂ with an oxide layer of 75% Ge and 25% Pm", "family": "dipole layers between amorphous silica and largely crystalline hafnia", "design": {"dopant": "Ge", "codopant": "Pm", "share": 25}, "added_cations_1e14_per_cm2": {"Ge": 5.44, "Pm": 1.81}, "method": "Learned potentials made this structure. NEP89 quenched the two films, and PET-MAD relaxed them, and then, with every mass set to 25 u, melted the middle of the stack at 5000 K, held it at 3200 K for 4.5 ps, cooled it to 1400 K in 9 ps and then to 100 K, and relaxed it. r²SCAN in our DFT code at 500 eV (PAW, Γ point, dipole correction) then relaxed it for up to 12 steps, towards 0.12 eV/Å. Atoms tagged 0 stayed where the potentials put them, and those tagged 2 moved as one body. The undoped stacks' and crystalline oxides' values were calculated beforehand in our DFT code, with the same PAW files. A threshold shift is the vacuum step of a blank, which is the same stack with a layer of HfO₂, less this stack's. The learned potential is poor for open 4f shells, so it melted La in place of Pm, and only the DFT relaxation tells the two apart. There Pm is trivalent, with its 4f electrons held in the core, so their levels are left out of the gap.", "check_against_measurements": "This method missed its check: for six elements, differences between mean shifts were 0.32 V off, where 0.25 was allowed and predicting no change gives 0.44. That supports a large change's direction, and not its size. The other quantities are unchecked. No measured shift was compared for Ge. No measured shift was compared for Pm.", "limits": "There is no silicon channel, gate metal or fixed charge, and the layer was put at the interface by hand. The potentials have no explicit long-range electrostatics. PET-MAD's energies favour large dipoles more than r²SCAN's do, so it probably exaggerates differences between layers. The slab's free faces can set its gap. The melt's height is fixed by an assumed volume for each oxide, which the added thickness mostly repeats.", "note": "This is one small glass. Its step scatters from glass to glass by 0.6 to 1.2 V, depending on the layer, so only the mean of many is a prediction. A state's shares are as our DFT code divides it among the atoms, and another division would give other shares.", "caution": "Some of these results are doubtful; see the notes after them.", "zero_of_the_shifts": "The blank only adds HfO₂ to HfO₂, which should shift nothing, yet its vacuum step lies 0.26 ± 0.05 V from that of the stack with no layer, for an unknown cause. So the zero of these shifts is unsure by about that much, and those from the blank were mostly more negative than the measured ones. This layer's mean shift is negative from the blank and positive from the stack with no layer, so the calculation doesn't show which way it moves a threshold.", "threshold_shift_of_all_cells_V": {"mean": -0.128, "standard_error": 0.075, "cells": 126, "mean_from_the_stack_with_no_layer": 0.147}, "r2SCAN": {"vacuum_step_hafnia_less_silica_eV": -2.606, "slab_gap_eV": 3.861, "highest_filled_state_shares": {"Si": 0.03, "O": 0.97, "Hf": 0.0, "Pm": 0.0, "Ge": 0.0}, "lowest_empty_state_shares": {"Si": 0.0, "O": 0.43, "Hf": 0.52, "Pm": 0.0, "Ge": 0.05}, "threshold_shift_V": 1.133, "largest_force_left_eV_per_angstrom": 0.086, "dopants": {"Ge": {"effective_coordination_number": 4.04, "oxygen_bond_angstrom": 1.763, "share_of_its_oxygens_on_Si": 0.22, "share_of_its_oxygens_on_Hf": 0.65}, "Pm": {"effective_coordination_number": 5.67, "oxygen_bond_angstrom": 2.378, "share_of_its_oxygens_on_Si": 0.08, "share_of_its_oxygens_on_Hf": 0.83}}, "Si_O_Si_bridges": 44, "oxygens_on_one_Si": 8, "O_O_bonds": 0}, "structure_from_the_learned_potentials": {"cell_angstrom": [10.5, 10.5, 29.0], "elements": "Si Si O O O O O Si O O Si O O O Si O O O Si O O Si Si O O O O Si O O O O Si O Si O Si O Si O O O O O Si O Si Si Si O O Si Si O O O O O O Si O O O O O Si O Si Si O Si O O O O Hf O Hf Hf Hf O O O O O O Hf Hf Hf O O O Hf Hf Hf O O O O O Hf O O O O Hf Hf O O Hf O Hf O O O Hf Hf O O O Hf Hf O O Hf O Hf Hf O Hf O Hf O O O O O O O O O O O O O O Pm Ge Ge Ge Ge Pm Ge O O O O O O O O O O O O Ge O", "tags": "00011101010000001100100100011011000111101101111110000000010110110001011022212212211211211212211211212222111122221212121212111122212211111111222211111111111111111111111", "positions_angstrom": [[7.484, 8.54, 6.159], [7.099, 0.85, 6.147], [1.597, 6.34, 5.816], [6.022, 0.777, 12.005], [5.423, 4.203, 12.093], [8.203, 9.475, 11.464], [4.735, 9.194, 8.825], [1.521, 7.932, 10.894], [6.748, 2.186, 5.281], [10.329, 0.55, 11.08], [2.865, 2.581, 6.284], [6.34, 3.605, 7.391], [8.898, 7.745, 6.205], [1.711, 3.65, 5.847], [1.023, 4.974, 6.458], [5.766, 0.5, 7.047], [3.208, 5.433, 12.766], [1.54, 6.472, 14.617], [5.43, 6.338, 5.922], [4.28, 2.982, 5.643], [6.86, 2.659, 10.449], [6.027, 9.98, 8.297], [9.657, 0.68, 7.977], [10.216, 3.036, 11.322], [5.428, 6.012, 7.537], [2.886, 7.628, 7.773], [1.308, 4.886, 8.06], [3.795, 4.066, 12.108], [1.708, 6.541, 10.095], [9.919, 5.189, 6.266], [6.671, 0.276, 9.521], [10.216, 5.019, 13.038], [6.574, 5.019, 8.174], [10.076, 2.051, 8.772], [5.82, 3.424, 5.85], [1.815, 1.864, 10.087], [5.953, 1.333, 10.495], [3.38, 2.759, 13.035], [2.624, 6.789, 13.494], [6.456, 7.503, 5.492], [4.449, 1.583, 9.947], [10.012, 5.273, 10.214], [7.07, 8.876, 7.707], [1.936, 7.758, 12.41], [6.666, 4.138, 11.06], [6.365, 5.044, 9.755], [9.648, 4.519, 11.621], [3.567, 1.636, 14.206], [9.552, 9.717, 10.606], [3.097, 2.569, 7.883], [2.08, 8.963, 5.687], [1.762, 10.338, 6.517], [2.645, 7.499, 6.168], [8.332, 1.097, 7.167], [2.472, 10.2, 7.961], [7.482, 9.965, 5.347], [10.321, 6.966, 8.217], [2.559, 8.935, 10.181], [4.007, 6.961, 5.479], [0.59, 5.871, 9.164], [0.787, 1.621, 17.506], [2.395, 1.121, 5.763], [9.361, 9.961, 9.008], [3.347, 3.837, 10.532], [0.201, 0.15, 6.847], [9.241, 6.435, 7.095], [7.943, 5.784, 7.787], [0.224, 1.914, 10.302], [3.154, 8.936, 8.695], [10.49, 8.423, 10.822], [3.176, 2.513, 9.538], [5.884, 4.93, 5.194], [5.691, 4.141, 21.789], [5.693, 7.641, 21.782], [8.218, 0.647, 21.983], [4.049, 7.441, 19.796], [8.215, 7.646, 21.98], [4.434, 0.641, 23.366], [3.62, 0.68, 19.869], [9.684, 4.143, 23.378], [2.964, 7.638, 21.973], [7.18, 2.003, 16.585], [8.129, 4.098, 18.504], [0.444, 0.654, 21.785], [4.65, 9.671, 15.96], [1.761, 10.173, 19.657], [4.436, 4.139, 23.372], [5.098, 1.991, 17.16], [8.041, 7.484, 19.489], [5.724, 2.393, 23.746], [7.523, 9.447, 20.112], [0.44, 4.141, 21.795], [9.684, 7.644, 23.367], [6.107, 4.075, 19.59], [9.65, 4.2, 19.848], [3.285, 2.387, 23.801], [4.141, 9.354, 20.274], [0.808, 4.487, 18.789], [0.476, 9.396, 23.729], [8.304, 0.569, 13.852], [1.852, 9.392, 22.262], [0.442, 7.64, 21.785], [2.968, 0.644, 21.976], [3.285, 9.389, 23.787], [5.828, 3.777, 17.654], [0.304, 1.045, 19.455], [2.866, 4.044, 19.402], [1.992, 2.278, 20.137], [8.534, 5.899, 23.8], [9.688, 0.645, 23.37], [5.695, 0.651, 21.787], [1.848, 2.391, 22.275], [5.726, 7.842, 18.73], [5.724, 9.392, 23.734], [2.602, 7.726, 18.386], [7.1, 5.894, 22.272], [6.155, 8.923, 17.111], [8.216, 4.144, 21.992], [4.728, 2.074, 15.241], [3.286, 5.894, 23.798], [9.539, 8.149, 16.592], [7.103, 9.396, 22.27], [9.896, 8.28, 18.608], [9.714, 2.363, 20.373], [0.794, 6.704, 18.804], [8.846, 6.8, 15.098], [4.433, 7.638, 23.362], [1.848, 5.888, 22.274], [8.537, 9.394, 23.798], [10.489, 5.26, 15.007], [0.475, 5.896, 23.746], [7.1, 2.395, 22.277], [2.202, 5.965, 20.198], [7.05, 2.178, 20.116], [7.064, 5.843, 20.2], [9.618, 6.235, 19.97], [7.836, 7.014, 17.509], [5.945, 7.487, 15.71], [0.229, 9.578, 16.001], [9.011, 0.605, 18.546], [8.536, 2.394, 23.806], [5.724, 5.892, 23.738], [0.476, 2.391, 23.749], [2.965, 4.14, 21.989], [4.478, 2.655, 19.661], [0.249, 6.468, 16.908], [9.205, 1.04, 15.817], [7.657, 3.7, 16.783], [7.274, 6.436, 15.813], [7.465, 0.606, 19.351], [1.833, 2.65, 16.507], [2.321, 9.626, 16.895], [4.668, 9.241, 14.198], [6.87, 4.8, 15.613], [8.028, 4.584, 11.775], [3.763, 7.758, 14.162], [3.748, 0.128, 13.596], [2.276, 1.412, 15.265], [6.248, 9.066, 13.505], [4.482, 5.325, 19.51], [3.134, 3.344, 17.472], [9.252, 3.704, 15.987], [1.287, 3.858, 15.453], [6.061, 0.338, 18.273], [7.96, 9.473, 16.506], [7.283, 10.28, 12.731], [3.563, 0.766, 17.872]]}, "structure_after_r2SCAN": {"cell_angstrom": [10.5, 10.5, 29.0], "elements": "Si Si O O O O O Si O O Si O O O Si O O O Si O O Si Si O O O O Si O O O O Si O Si O Si O Si O O O O O Si O Si Si Si O O Si Si O O O O O O Si O O O O O Si O Si Si O Si O O O O Hf O Hf Hf Hf O O O O O O Hf Hf Hf O O O Hf Hf Hf O O O O O Hf O O O O Hf Hf O O Hf O Hf O O O Hf Hf O O O Hf Hf O O Hf O Hf Hf O Hf O Hf O O O O O O O O O O O O O O Pm Ge Ge Ge Ge Pm Ge O O O O O O O O O O O O Ge O", "tags": "00011101010000001100100100011011000111101101111110000000010110110001011022212212211211211212211211212222111122221212121212111122212211111111222211111111111111111111111", "positions_angstrom": [[7.484, 8.54, 6.159], [7.099, 0.85, 6.147], [1.597, 6.34, 5.816], [6.124, 0.836, 11.996], [5.508, 4.14, 12.053], [8.24, 9.467, 11.439], [4.735, 9.194, 8.825], [1.527, 7.899, 10.888], [6.748, 2.186, 5.281], [10.361, 0.533, 11.055], [2.865, 2.581, 6.284], [6.34, 3.605, 7.391], [8.898, 7.745, 6.205], [1.711, 3.65, 5.847], [1.023, 4.974, 6.458], [5.766, 0.5, 7.047], [3.218, 5.3, 12.584], [1.892, 6.418, 14.586], [5.43, 6.338, 5.922], [4.28, 2.982, 5.643], [6.933, 2.651, 10.368], [6.027, 9.98, 8.297], [9.657, 0.68, 7.977], [10.316, 3.018, 11.314], [5.428, 6.012, 7.537], [2.886, 7.628, 7.773], [1.308, 4.886, 8.06], [3.893, 3.972, 11.98], [1.698, 6.503, 10.101], [9.919, 5.189, 6.266], [6.715, 0.241, 9.519], [10.403, 5.075, 12.894], [6.574, 5.019, 8.174], [10.076, 2.051, 8.772], [5.82, 3.424, 5.85], [1.864, 1.813, 10.069], [6.019, 1.333, 10.461], [3.51, 2.628, 12.855], [2.809, 6.691, 13.309], [6.456, 7.503, 5.492], [4.503, 1.53, 9.925], [9.988, 5.227, 10.136], [7.07, 8.876, 7.707], [1.932, 7.696, 12.406], [6.757, 4.112, 11.03], [6.424, 5.051, 9.762], [9.722, 4.497, 11.56], [3.765, 1.466, 13.952], [9.587, 9.7, 10.578], [3.097, 2.569, 7.883], [2.08, 8.963, 5.687], [1.762, 10.338, 6.517], [2.645, 7.499, 6.168], [8.332, 1.097, 7.167], [2.472, 10.2, 7.961], [7.482, 9.965, 5.347], [10.321, 6.966, 8.217], [2.563, 8.904, 10.182], [4.007, 6.961, 5.479], [0.588, 5.864, 9.144], [1.052, 1.572, 17.222], [2.395, 1.121, 5.763], [9.383, 9.945, 8.989], [3.444, 3.798, 10.416], [0.201, 0.15, 6.847], [9.241, 6.435, 7.095], [7.943, 5.784, 7.787], [0.275, 1.891, 10.278], [3.154, 8.936, 8.695], [10.506, 8.402, 10.817], [3.223, 2.451, 9.502], [5.884, 4.93, 5.194], [6.054, 4.08, 21.431], [6.057, 7.58, 21.424], [8.582, 0.587, 21.625], [4.314, 7.383, 19.424], [8.579, 7.585, 21.622], [4.798, 0.58, 23.008], [3.984, 0.631, 19.494], [10.048, 4.082, 23.02], [3.328, 7.577, 21.615], [7.456, 1.93, 16.368], [8.443, 4.046, 18.179], [0.807, 0.593, 21.427], [4.611, 9.383, 15.721], [2.088, 10.135, 19.231], [4.799, 4.078, 23.014], [5.374, 2.002, 16.861], [8.339, 7.434, 19.128], [6.088, 2.332, 23.388], [7.814, 9.408, 19.764], [0.804, 4.08, 21.437], [10.048, 7.583, 23.009], [6.43, 4.052, 19.22], [9.956, 4.152, 19.509], [3.648, 2.326, 23.443], [4.425, 9.284, 19.944], [1.125, 4.437, 18.469], [0.84, 9.335, 23.371], [8.541, 0.665, 13.711], [2.216, 9.331, 21.904], [0.806, 7.579, 21.426], [3.332, 0.583, 21.618], [3.649, 9.328, 23.429], [6.136, 3.818, 17.276], [0.58, 0.977, 19.153], [3.172, 3.994, 19.047], [2.345, 2.214, 19.795], [8.898, 5.838, 23.442], [10.051, 0.584, 23.012], [6.059, 0.59, 21.429], [2.212, 2.33, 21.917], [6.001, 7.797, 18.369], [6.088, 9.331, 23.376], [2.857, 7.712, 18.049], [7.464, 5.833, 21.913], [6.304, 8.85, 16.733], [8.58, 4.084, 21.634], [4.996, 1.834, 14.945], [3.65, 5.833, 23.44], [9.773, 8.128, 16.284], [7.467, 9.335, 21.912], [10.17, 8.254, 18.316], [10.057, 2.325, 20.07], [1.067, 6.675, 18.501], [9.12, 6.811, 14.792], [4.797, 7.578, 23.003], [2.212, 5.828, 21.916], [8.901, 9.334, 23.44], [10.794, 5.205, 14.828], [0.838, 5.835, 23.388], [7.464, 2.334, 21.919], [2.52, 5.922, 19.852], [7.383, 2.131, 19.763], [7.389, 5.786, 19.856], [9.919, 6.174, 19.661], [8.152, 6.852, 17.212], [6.186, 7.325, 15.458], [0.449, 9.582, 15.768], [9.29, 0.572, 18.21], [8.9, 2.333, 23.447], [6.088, 5.832, 23.38], [0.84, 2.33, 23.39], [3.328, 4.079, 21.631], [4.824, 2.611, 19.245], [0.435, 6.396, 16.661], [9.458, 0.979, 15.651], [7.977, 3.626, 16.464], [7.572, 6.35, 15.507], [7.72, 0.55, 18.98], [2.101, 2.578, 16.202], [2.485, 9.67, 16.747], [4.773, 9.116, 13.94], [7.296, 4.697, 15.212], [8.111, 4.516, 11.79], [4.171, 7.542, 13.604], [3.841, -0.036, 13.31], [2.515, 1.272, 15.049], [6.47, 9.214, 13.625], [4.788, 5.276, 19.169], [3.423, 3.308, 17.123], [9.603, 3.533, 15.75], [1.588, 3.766, 15.117], [6.248, 0.293, 17.995], [8.166, 9.396, 16.295], [7.428, 10.374, 12.695], [3.838, 0.762, 17.528]]}, "notes_on_the_results": {"known_limit": "Where our DFT code holds a lanthanide's 4f shell in the core, it uses pslibrary's PAW files with an added f projector. That projector was set by agreement with VASP, so a repeat in VASP isn't wholly independent. "}, "run_times": ["melt and quench of 2 cells with the learned potential PET-MAD, 64 runs (167 atoms): 2,065 to 4,726 s each on 4 vCPUs (AMD EPYC, Intel Xeon).", "r²SCAN relaxation in our DFT code, 127 runs (167 atoms): 105 to 1,175 s each on 16 vCPUs (AMD EPYC, Intel Xeon).", "HSE06 single point in our DFT code, 4 runs (167 atoms): 451 to 855 s each on 16 vCPUs (AMD EPYC)."]}